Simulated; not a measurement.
{"material": "amorphous SiO₂/largely crystalline HfO₂ with an oxide layer of 75% Th and 25% Mo", "family": "dipole layers between amorphous silica and largely crystalline hafnia", "design": {"dopant": "Mo", "codopant": "Th", "share": 75}, "added_cations_1e14_per_cm2": {"Mo": 1.81, "Th": 5.44}, "method": "Learned potentials made this structure. NEP89 quenched the two films, and PET-MAD relaxed them, and then, with every mass set to 25 u, melted the middle of the stack at 5000 K, held it at 3200 K for 4.5 ps, cooled it to 1400 K in 9 ps and then to 100 K, and relaxed it. r²SCAN at 500 eV (PAW, Γ point, dipole correction) then relaxed it for up to 12 steps, towards 0.12 eV/Å. Atoms tagged 0 stayed where the potentials put them, and those tagged 2 moved as one body. The undoped stacks' and crystalline oxides' values were calculated beforehand in the DFT code, with the same PAW files. A threshold shift is the vacuum step of a blank, which is the same stack with a layer of HfO₂, less this stack's.", "check_against_measurements": "This method missed its check: for six elements, differences between mean shifts were 0.32 V off, where 0.25 was allowed and predicting no change gives 0.44. That supports a large change's direction, and not its size. The other quantities are unchecked. No measured shift was compared for Mo. No measured shift was compared for Th.", "limits": "There is no silicon channel, gate metal or fixed charge, and the layer was put at the interface by hand. The potentials have no explicit long-range electrostatics. PET-MAD's energies favour large dipoles more than r²SCAN's do, so it probably exaggerates differences between layers. The slab's free faces can set its gap. The melt's height is fixed by an assumed volume for each oxide, which the added thickness mostly repeats.", "note": "This is one small glass. Its step scatters from glass to glass by 0.6 to 1.2 V, depending on the layer, so only the mean of many is a prediction. A state's shares are as the DFT code divides it among the atoms, and another division would give other shares.", "zero_of_the_shifts": "The blank only adds HfO₂ to HfO₂, which should shift nothing, yet its vacuum step lies 0.26 ± 0.05 V from that of the stack with no layer, for an unknown cause. So the zero of these shifts is unsure by about that much, and those from the blank were mostly more negative than the measured ones.", "threshold_shift_of_all_cells_V": {"mean": -0.302, "standard_error": 0.068, "cells": 125, "mean_from_the_stack_with_no_layer": -0.033}, "r2SCAN": {"vacuum_step_hafnia_less_silica_eV": -2.186, "slab_gap_eV": 3.08, "highest_filled_state_shares": {"O": 0.95, "Si": 0.0, "Hf": 0.04, "Th": 0.01, "Mo": 0.01}, "lowest_empty_state_shares": {"O": 0.38, "Si": 0.01, "Hf": 0.0, "Th": 0.05, "Mo": 0.56}, "threshold_shift_V": 1.095, "largest_force_left_eV_per_angstrom": 0.115, "dopants": {"Mo": {"effective_coordination_number": 4.48, "oxygen_bond_angstrom": 1.827, "share_of_its_oxygens_on_Si": 0.2, "share_of_its_oxygens_on_Hf": 0.3}, "Th": {"effective_coordination_number": 5.7, "oxygen_bond_angstrom": 2.344, "share_of_its_oxygens_on_Si": 0.15, "share_of_its_oxygens_on_Hf": 0.58}}, "Si_O_Si_bridges": 44, "oxygens_on_one_Si": 8, "O_O_bonds": 0}, "structure_from_the_learned_potentials": {"cell_angstrom": [10.5, 10.5, 30.0], "elements": "O O O Si O O Si Si O O O O O O Si O O Si Si O O O Si O O Si Si Si Si O O O Si Si O O O O O O O O O Si O Si O O O O O O Si Si Si O Si O Si O Si O O Si O Si Si O O O O O O O Hf Hf O O O Hf O O O Hf O Hf Hf O O O O Hf O Hf O O Hf O Hf O Hf O O Hf O Hf O O O O O O Hf O O O O Hf Hf Hf O O O O O Hf O Hf O O O Hf Hf Hf O O Hf O Hf O O O O O O O O O Th Mo O O Mo O Th Th Th O O O Th O O O O O Th O O O", "tags": "01010100010011000111100111110000001010000111001100110011100000001111001121211112211112222111111121111222212212222111221122211112121121122122112111111111111111111111111111", "positions_angstrom": [[1.491, 1.993, 8.723], [2.391, 3.832, 10.393], [9.067, 2.102, 5.217], [3.077, 8.395, 11.796], [9.126, 8.83, 7.375], [2.881, 4.688, 12.853], [10.117, 4.784, 8.099], [3.852, 3.66, 6.386], [1.049, 8.034, 7.442], [2.962, 7.918, 10.238], [8.272, 7.332, 5.374], [5.706, 0.946, 7.944], [7.184, 2.087, 9.74], [0.269, 10.172, 8.779], [5.2, 6.271, 7.001], [8.322, 10.027, 5.18], [3.523, 3.583, 7.946], [0.518, 1.019, 9.575], [2.083, 3.609, 11.979], [0.502, 3.769, 12.266], [7.482, 9.989, 9.532], [2.605, 4.09, 5.474], [10.39, 8.672, 8.377], [1.278, 0.664, 10.95], [9.523, 6.045, 11.905], [8.382, 2.173, 10.835], [6.936, 8.738, 10.44], [9.525, 4.466, 12.394], [1.323, 4.971, 5.848], [8.034, 4.657, 5.571], [4.728, 7.453, 5.995], [4.507, 6.543, 8.448], [7.152, 0.854, 8.695], [3.943, 8.838, 6.291], [3.142, 6.33, 14.819], [4.949, 4.838, 6.296], [9.813, 5.16, 9.64], [9.481, 3.463, 7.395], [6.614, 1.457, 5.498], [8.233, 0.871, 7.476], [0.058, 4.29, 5.109], [5.458, 8.502, 9.835], [2.139, 3.923, 15.316], [4.114, 7.973, 9.11], [1.112, 4.947, 7.476], [1.286, 8.006, 5.829], [9.696, 1.812, 9.979], [3.628, 1.612, 10.038], [4.82, 10.1, 5.864], [6.773, 6.34, 7.262], [8.476, 3.654, 11.432], [10.236, 7.762, 9.714], [9.26, 3.594, 5.778], [5.319, 1.043, 6.354], [2.826, 2.799, 9.197], [4.344, 7.698, 12.512], [2.827, 0.93, 11.31], [9.29, 6.03, 7.459], [9.034, 8.709, 5.75], [0.013, 8.662, 5.101], [8.076, 6.075, 6.378], [2.578, 8.879, 5.44], [1.52, 6.485, 5.351], [8.101, 0.973, 5.853], [6.351, 2.155, 16.078], [3.225, 4.764, 14.434], [9.312, 6.596, 10.378], [5.165, 10.287, 13.763], [3.565, 8.89, 7.87], [4.25, 2.17, 5.958], [3.408, 10.026, 11.79], [8.902, 4.247, 13.859], [7.023, 5.475, 24.193], [2.97, 4.803, 18.811], [4.311, 5.712, 24.293], [5.136, 9.035, 20.572], [10.082, 4.318, 19.922], [4.887, 3.243, 20.533], [8.025, 7.888, 16.96], [4.427, 1.809, 24.332], [8.335, 0.36, 24.335], [4.627, 3.984, 14.75], [1.91, 7.534, 18.931], [8.208, 4.574, 19.011], [2.745, 2.133, 12.458], [7.092, 7.402, 23.506], [1.528, 3.668, 22.724], [5.389, 7.425, 24.726], [0.108, 3.592, 24.312], [8.852, 6.515, 19.123], [3.693, 10.026, 19.499], [9.704, 6.706, 16.78], [0.503, 8.276, 16.686], [1.904, 3.858, 17.278], [8.265, 1.502, 21.877], [6.95, 7.897, 20.383], [9.685, 9.182, 24.128], [1.823, 3.273, 20.724], [4.386, 5.309, 20.21], [4.562, 7.268, 19.654], [1.194, 5.798, 19.806], [8.151, 8.16, 24.899], [8.438, 6.285, 22.362], [9.301, 5.212, 23.886], [5.818, 2.058, 22.899], [6.789, 2.092, 20.328], [2.841, 2.218, 23.25], [5.021, 5.499, 22.478], [2.959, 8.742, 15.432], [2.456, 5.124, 23.73], [3.105, 0.101, 24.492], [8.61, 9.116, 22.417], [6.513, 3.98, 22.744], [5.962, 9.214, 18.53], [3.504, 9.528, 22.12], [0.33, 1.974, 22.182], [10.384, 6.872, 24.372], [4.3, 9.039, 23.962], [0.011, 2.381, 20.077], [1.39, 7.706, 14.564], [4.758, 3.759, 24.807], [5.619, 0.12, 24.452], [8.146, 3.399, 23.791], [0.476, 7.432, 20.988], [1.442, 0.434, 20.673], [1.028, 9.225, 19.64], [5.218, 7.238, 16.845], [9.512, 1.904, 23.669], [8.474, 2.413, 19.153], [0.333, 0.454, 24.28], [6.127, 0.287, 20.93], [8.886, 7.787, 20.779], [6.955, 0.219, 22.826], [6.661, 7.292, 18.302], [2.651, 5.9, 21.215], [3.004, 7.452, 24.188], [1.814, 0.322, 22.759], [5.842, 1.542, 18.681], [1.42, 6.929, 22.981], [5.925, 8.873, 22.559], [1.071, 2.399, 18.392], [0.238, 5.223, 22.371], [0.962, 8.898, 23.095], [4.919, 10.392, 16.418], [6.265, 5.336, 19.019], [1.76, 8.009, 12.64], [1.782, 1.016, 15.701], [3.532, 2.543, 17.294], [5.116, 7.812, 14.503], [6.828, 0.339, 13.202], [1.62, 10.138, 17.928], [7.363, 4.001, 20.986], [0.617, 10.267, 16.192], [9.598, 0.456, 16.71], [4.247, 1.647, 15.169], [3.434, 1.784, 19.362], [7.006, 0.317, 17.171], [7.833, 7.353, 10.336], [9.599, 9.305, 19.633], [8.284, 4.913, 17.005], [7.064, 4.18, 15.016], [0.375, 9.54, 14.563], [6.866, 9.268, 11.997], [6.463, 6.142, 14.405], [7.651, 10.39, 14.672], [8.136, 1.085, 12.014], [3.598, 8.634, 17.598], [6.236, 2.032, 13.512], [10.413, 6.422, 14.985], [0.638, 5.413, 17.722]]}, "structure_after_r2SCAN": {"cell_angstrom": [10.5, 10.5, 30.0], "elements": "O O O Si O O Si Si O O O O O O Si O O Si Si O O O Si O O Si Si Si Si O O O Si Si O O O O O O O O O Si O Si O O O O O O Si Si Si O Si O Si O Si O O Si O Si Si O O O O O O O Hf Hf O O O Hf O O O Hf O Hf Hf O O O O Hf O Hf O O Hf O Hf O Hf O O Hf O Hf O O O O O O Hf O O O O Hf Hf Hf O O O O O Hf O Hf O O O Hf Hf Hf O O Hf O Hf O O O O O O O O O Th Mo O O Mo O Th Th Th O O O Th O O O O O Th O O O", "tags": "01010100010011000111100111110000001010000111001100110011100000001111001121211112211112222111111121111222212212222111221122211112121121122122112111111111111111111111111111", "positions_angstrom": [[1.491, 1.993, 8.723], [2.442, 3.877, 10.363], [9.067, 2.102, 5.217], [3.21, 8.479, 11.763], [9.126, 8.83, 7.375], [3.093, 4.798, 12.774], [10.117, 4.784, 8.099], [3.852, 3.66, 6.386], [1.049, 8.034, 7.442], [2.994, 7.964, 10.234], [8.272, 7.332, 5.374], [5.706, 0.946, 7.944], [7.238, 2.102, 9.739], [0.276, 10.158, 8.831], [5.2, 6.271, 7.001], [8.322, 10.027, 5.18], [3.523, 3.583, 7.946], [0.558, 1.016, 9.598], [2.227, 3.706, 11.965], [0.657, 3.866, 12.283], [7.489, 10.0, 9.54], [2.605, 4.09, 5.474], [10.39, 8.672, 8.377], [1.338, 0.713, 10.978], [9.595, 6.071, 11.894], [8.47, 2.208, 10.8], [6.955, 8.746, 10.449], [9.661, 4.508, 12.407], [1.323, 4.971, 5.848], [8.034, 4.657, 5.571], [4.728, 7.453, 5.995], [4.507, 6.543, 8.448], [7.152, 0.854, 8.695], [3.943, 8.838, 6.291], [3.498, 6.539, 14.734], [4.949, 4.838, 6.296], [9.798, 5.154, 9.637], [9.481, 3.463, 7.395], [6.614, 1.457, 5.498], [8.233, 0.871, 7.476], [0.058, 4.29, 5.109], [5.492, 8.505, 9.811], [2.592, 4.121, 15.292], [4.138, 7.981, 9.1], [1.112, 4.947, 7.476], [1.286, 8.006, 5.829], [9.766, 1.881, 9.928], [3.663, 1.647, 10.005], [4.82, 10.1, 5.864], [6.773, 6.34, 7.262], [8.594, 3.634, 11.514], [10.244, 7.752, 9.701], [9.26, 3.594, 5.778], [5.319, 1.043, 6.354], [2.826, 2.811, 9.184], [4.497, 7.776, 12.422], [2.896, 0.995, 11.304], [9.29, 6.03, 7.459], [9.034, 8.709, 5.75], [0.013, 8.662, 5.101], [8.076, 6.075, 6.378], [2.578, 8.879, 5.44], [1.52, 6.485, 5.351], [8.101, 0.973, 5.853], [6.88, 2.513, 15.903], [3.576, 4.985, 14.308], [9.325, 6.598, 10.376], [5.306, 10.463, 13.728], [3.565, 8.89, 7.87], [4.25, 2.17, 5.958], [3.531, 10.105, 11.744], [9.144, 4.362, 13.919], [7.777, 5.982, 24.179], [3.688, 5.264, 18.79], [5.065, 6.219, 24.279], [5.852, 9.526, 20.535], [10.792, 4.788, 19.983], [5.598, 3.702, 20.496], [8.663, 8.329, 16.992], [5.182, 2.316, 24.319], [9.089, 0.867, 24.321], [5.035, 4.294, 14.586], [2.596, 7.977, 18.93], [8.929, 5.057, 19.086], [2.869, 2.221, 12.434], [7.846, 7.909, 23.493], [2.283, 4.175, 22.71], [6.143, 7.932, 24.712], [0.863, 4.099, 24.298], [9.617, 6.979, 19.141], [4.351, 10.47, 19.457], [10.282, 7.081, 16.865], [1.079, 8.639, 16.67], [2.549, 4.31, 17.265], [9.016, 1.998, 21.859], [7.677, 8.413, 20.338], [10.439, 9.689, 24.114], [2.548, 3.792, 20.705], [5.091, 5.783, 20.189], [5.26, 7.751, 19.658], [1.906, 6.244, 19.827], [8.906, 8.667, 24.886], [9.192, 6.792, 22.348], [10.055, 5.718, 23.873], [6.572, 2.565, 22.886], [7.499, 2.564, 20.276], [3.596, 2.725, 23.237], [5.775, 6.006, 22.464], [3.5, 8.957, 15.409], [3.211, 5.631, 23.716], [3.86, 0.608, 24.478], [9.364, 9.622, 22.404], [7.267, 4.487, 22.731], [6.608, 9.669, 18.469], [4.247, 10.035, 22.108], [1.08, 2.481, 22.18], [11.138, 7.378, 24.359], [5.054, 9.546, 23.948], [0.723, 2.852, 20.088], [1.831, 7.97, 14.614], [5.512, 4.266, 24.794], [6.373, 0.626, 24.439], [8.9, 3.906, 23.777], [1.198, 7.92, 21.002], [2.194, 0.961, 20.663], [1.786, 9.691, 19.704], [5.842, 7.639, 16.792], [10.266, 2.411, 23.656], [9.217, 2.916, 19.176], [1.087, 0.961, 24.266], [6.839, 0.783, 20.912], [9.609, 8.298, 20.746], [7.709, 0.726, 22.813], [7.272, 7.737, 18.261], [3.379, 6.39, 21.223], [3.758, 7.959, 24.174], [2.568, 0.829, 22.745], [6.557, 2.031, 18.633], [2.175, 7.436, 22.967], [6.68, 9.38, 22.546], [1.756, 2.876, 18.39], [0.988, 5.724, 22.356], [1.717, 9.405, 23.082], [5.361, 10.841, 16.444], [6.954, 5.82, 19.071], [1.921, 8.155, 12.663], [2.338, 1.323, 15.688], [4.177, 3.003, 17.237], [5.498, 8.069, 14.298], [6.998, 0.456, 13.134], [2.176, 10.498, 17.908], [8.073, 4.478, 20.972], [1.138, 10.602, 16.186], [10.106, 0.824, 16.653], [4.614, 1.954, 15.095], [4.179, 2.259, 19.299], [7.556, 0.709, 16.999], [7.85, 7.36, 10.357], [10.36, 9.823, 19.681], [8.856, 5.384, 17.083], [7.446, 4.64, 15.203], [0.882, 9.883, 14.576], [6.905, 9.279, 12.015], [6.932, 6.474, 14.274], [7.817, 10.49, 14.628], [8.316, 1.035, 11.918], [4.213, 9.039, 17.552], [6.436, 2.125, 13.332], [10.885, 6.696, 15.062], [1.3, 5.838, 17.757]]}, "run_times": ["melt and quench of 2 cells with the learned potential PET-MAD, 64 runs (170 atoms): 2,316 to 6,025 s each on 4 vCPUs (AMD EPYC, Intel Xeon).", "r²SCAN relaxation, 127 runs (170 atoms): 137 to 1,621 s each on 16 vCPUs (AMD EPYC, Intel Xeon).", "HSE06 single point, 4 runs (170 atoms): 528 to 2,302 s each on 16 vCPUs (AMD EPYC, Intel Xeon)."]}